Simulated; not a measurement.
{"formula": "Rb2PtTeS", "space_group": "Imm2", "property": "Bader charges", "method": {"name": "r²SCAN+rVV10, with Bader's analysis of the density", "program": "our DFT code", "known_error": "In our tests on over 100 crystals, our DFT code's and VASP's mean charges of an element differed by 0.01 e in the median, and by about 0.3 e at most, in perchlorates, where our DFT code's match a calculation with all the electrons."}, "notes": ["A Bader charge is not an oxidation state: in a salt it's usually smaller, and in an alloy it also counts how the atoms share the space.", "Our own script averages the atoms' charges, and gives any maximum of the density on a bond between two like atoms of a non-metal or metalloid to those atoms.", "The values leave out spin–orbit coupling.", "The remaining notes are on the crystal's structure and ground state.", "The gap in r²SCAN+rVV10 is typically 20 to 30% too narrow, by our tests.", "With spin–orbit coupling a gap in r²SCAN+rVV10 is usually too narrow, so it needn't be nearer the real one than the gap without."], "structure": {"cell": {"a": 3.804, "b": 10.296, "c": 7.684}, "sites": [["Rb", "4d", 0, 0.1927, 0], ["Pt", "2a", 0, 0, 0.4509], ["Te", "2b", 0, 0.5, 0.184], ["S", "2b", 0, 0.5, 0.7564]], "relaxed_in": "r²SCAN+rVV10", "starting_structure": "a calculated one from the Open Quantum Materials Database"}, "values": {"mean_charges_e": {"Rb": 0.78, "Pt": -0.24, "Te": -0.46, "S": -0.85}, "mean_basin_volumes_Å3": {"Rb": 27.8, "Pt": 26.6, "Te": 38.8, "S": 29.4}}, "ground_state": {"method": "r²SCAN+rVV10", "program": "our DFT code", "energy_above_hull_meV_per_atom": 42, "magnetic_order": "none"}, "run_times": {"this_property": ["Our DFT code, r²SCAN+rVV10 single point with Bader charges (5 atoms, 288 k-points): 24 s on 4 vCPUs (Intel Xeon)."]}}